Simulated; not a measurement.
{"formula": "Sn2TeS3", "space_group": "C2/m", "property": "point defect", "of": {"defect": "Al on Sn's site", "site": ["Sn", "4i", 0.2509, 0, 0.4963]}, "method": {"name": "r²SCAN+rVV10 supercell at one k-point, searched from several starting structures in PBEsol, corrected for its size, and set against HSE06's band edges", "program": "VASP 6.6.1, with our DFT code for the band edges and the permittivity, and pydefect 0.10.1 for the correction", "known_error": "Twenty-four acceptors' levels were 0.26 eV from measured ones on average, and mostly too deep; formation energies were 0.5 eV off for Schottky and Frenkel pairs, nearly all in halides, and a like calculation of neutral oxygen vacancies was 0.8 eV off."}, "notes": ["Charges from +1 to −1 were calculated, in a supercell of 48 atoms whose images lie 11.8 Å apart. There, at one mean-value k-point, away from Γ, VASP relaxed twelve defect structures with PBEsol, and then, with r²SCAN+rVV10, the best at each charge that the defect held. A relaxation stops, often at its first step in the second functional, once it is predicted to gain under 4 meV more in the first or 8 meV in the second, and that gain is counted. One that runs out of steps may have up to 50 meV left. The size correction (after Kumagai and Oba) uses a static permittivity of 8 to 20 by axis. Of two sites it is on the one that is lowest at a charge of −1, by 0.02 eV in PBEsol. Its other charges were started only there, and on another site its levels may differ.", "Only the nearest neighbours are listed, so longer bonds may be left out.", "The remaining notes are on the crystal's structure and ground state.", "Without spin–orbit coupling, a narrow gap in r²SCAN+rVV10 of a compound of Sb, Te, Hg or Tl can be too wide as well as too narrow."], "caution": "Some of these results are doubtful; see the notes after them.", "structure": {"cell": {"a": 12.514, "b": 7.539, "c": 9.026, "beta": 133.59}, "sites": [["Sn", "4g", 0, 0.2456, 0], ["Sn", "4i", 0.2509, 0, 0.4963], ["Te", "4i", 0.4339, 0, 0.1658], ["S", "4i", 0.0287, 0, 0.8306], ["S", "8j", 0.2196, 0.2469, 0.6673]], "relaxed_in": "r²SCAN+rVV10", "starting_structure": "a calculated one from the Open Quantum Materials Database"}, "values": {"host_band_gap_eV": 1.06, "stable_charges": [0, -1], "transition_levels": [{"charges": "0/-1", "above_valence_band_eV": 0.4, "below_conduction_band_eV": 0.66}], "formation_energy_with_fermi_level_at_valence_band_top_eV": {"+1": 1.53, "0": 1.13, "-1": 1.53}, "formation_energy_with_fermi_level_in_mid_gap_eV": 1.0, "growth_for_these_energies": {"favours_the_defect": "most", "chemical_potentials_from_elements_at_0_K_eV": {"Al": -2.42, "Sn": -0.59}, "in_equilibrium_with": ["the phases into which the crystal would decompose, in its place", "elemental Te", "solid SnS₂ from the Materials Project", "solid Sn₃Te₄ from Alexandria", "solid Al₂S₃ from the Materials Project"]}, "unpaired_electrons": {"0": 1, "-1": 0}, "capture_of_a_carrier": {"charge_before": 0, "captures": "electron", "zero_phonon_line_eV": 0.66, "relaxation_energy_eV": 0.28, "mean_phonon_energy_meV": 24, "huang_rhys_factor": 12.0, "classical_barrier_to_nonradiative_capture_eV": 0.12, "emission_peak_if_radiative_eV": 0.38, "emission_width_at_300_K_eV": 0.3}}, "ground_state": {"method": "r²SCAN+rVV10", "program": "our DFT code", "energy_above_hull_meV_per_atom": 40, "magnetic_order": "none"}, "notes_on_the_results": {"notes": ["Aligned by the mean electrostatic potential, HSE06's valence-band top lies 0.23 eV below r²SCAN+rVV10's, and its conduction-band bottom 0.15 eV above r²SCAN+rVV10's, whose gap is 0.67 eV with the supercell's settings. These values leave out spin–orbit coupling, which hardly changes the ground state's gap. Unless it is said below, a deep level stays put while those edges move, so its depth changes by that edge's shift.", "No positive state was found to be stable in the gap (though the crossing (+1/0) lies only 0.40 eV inside the valence band).", "At a charge of −1, it has 5 S at 2.45 to 2.48 Å and 1 Te at 2.88 Å, where Sn had 5 S at 2.60 Å and 1 Te at 2.88 Å. At a charge of 0, with one unpaired electron and 52% of the atoms' spin on one Te, it has 5 S at 2.37 to 2.45 Å, where Sn had 5 S at 2.60 Å and 1 Te at 2.88 Å (of which 1 Te is now 3.25 Å away), and lies 0.3 Å off the site.", "At a charge of +1 it or the atoms near it can rearrange, but the best such structure that was found misses being stable by 0.40 eV where it comes nearest: it has 5 S at 2.28 to 2.61 Å and 1 Te at 2.67 Å, where Sn had 5 S at 2.60 Å and 1 Te at 2.88 Å, and lies 0.5 Å off the site, and 2 S atoms have moved 0.8 to 0.9 Å towards the defect's site, and two S have formed a bond of 2.12 Å.", "These energies put the crystal 40 meV per atom above its competing phases of other formulas, so it is taken as level with them, which narrows the chemical potentials' range or fixes them.", "At a charge of 0 the defect can capture an electron from the conduction-band bottom, which frees 0.66 eV. The atoms then move, by 2.6 amu^½ Å in mass-weighted distance, and give 0.28 eV to phonons, so the emission peaks at 0.38 eV. Of that relaxation, 0.06 eV is the correction for the cell's size, mostly for the ions' polarisation beyond it. The motion and its forces are only those within the cell. By the forces that set off that motion, the phonons' mean energy is 24 meV, and so the Huang–Rhys factor is 12. That makes the band 0.19 eV wide at half its height in the cold, and 0.30 eV at 300 K. The two states' parabolas cross 0.12 eV up, which is the classical barrier to capture without light. Any error in HSE06's gap passes into these energies. Stiff modes rule the phonons' mean energy, so the Huang–Rhys factor is a lower bound. In our tests in GaN, this method's emission peaks were 0.15 to 0.9 eV too low.", "Not every starting structure settled in the search for a distortion that traps a hole at a charge of −1, so a lower state at a charge of 0 may have been missed.", "The remaining notes are on the crystal's structure and ground state.", "The crystal's relaxation moved far from the starting structure.", "The crystal's relaxation began in space group P-1 with 12 atoms in the primitive cell, and ended within 0.03 Å of the higher symmetry of space group C2/m."]}, "run_times": {"this_property": ["Our DFT code, r²SCAN single point (12 atoms, 36 k-points): 10 s on 4 vCPUs (AMD EPYC).", "Our DFT code, r²SCAN single point (12 atoms, 5×5×5 k-mesh): 8 s on 16 vCPUs (AMD EPYC).", "Our DFT code, r²SCAN single point with band energies, 2 runs (12 atoms, 80 k-points): 12 s (bands at 53 k-points) and 18 s (bands at 247 k-points) on 16 vCPUs (AMD EPYC).", "Our DFT code, r²SCAN single point with band energies (12 atoms, 4×4×4 k-mesh, bands at 4 k-points): 14 s on 4 vCPUs (AMD EPYC).", "Our DFT code, HSE06 single point with band energies (12 atoms, 4×4×4 k-mesh, bands at 4 k-points): 2.6 min on 32 vCPUs (Intel Xeon).", "Our DFT code, r²SCAN DFPT Γ-point phonons, permittivity and Born charges with their ground state (12 atoms, 80 k-points, further k-points of its own for the field's response): 73 s on 16 vCPUs (AMD EPYC).", "pydefect, finite-size charge corrections, 14 runs: 1 to 3 s each on 4 vCPUs, summing to 31 s.", "Its runs, timed or not, include those on the perfect crystal, and any on an element, but not those behind its hull of competing phases."]}}